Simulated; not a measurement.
{"formula": "AuPuI6", "space_group": "P-1", "property": "effective masses", "method": {"name": "r²SCAN+rVV10 without spin–orbit coupling or phonons, as the bare bands' conductivity masses, averaged over each edge's carriers at 300 K", "program": "The DFT code and BoltzTraP2 26.3.1"}, "notes": ["A carrier's mass is the harmonic mean over directions.", "The distance to the next band is the least at one k-point, among the states within 0.1 eV of the edge.", "The moments are held in their order, which a real crystal may have lost at 300 K. Another order, even of nearly the same energy, can halve or double a heavy mass.", "In reality an actinide's 5f bands are much changed by spin–orbit coupling and by correlation, which are left out, so the figures for any edge that is made of them are only a rough guide.", "The remaining notes are on the crystal's structure and ground state.", "A partly filled 5f shell has several states in r²SCAN, and a calculation can end in one that is up to 0.1 eV per atom above the lowest, with another gap and another ranking of the magnetic orders.", "r²SCAN puts the filled 5f levels of plutonium too high and the empty ones too low, so the real gap may be much wider than r²SCAN's, as it was by 1.5 to 2 eV in our tests of three dioxides.", "The ground state's band edges weren't searched for again with spin–orbit coupling, so its gap with that may be too wide. The ground state's two gaps alone don't show whether spin–orbit coupling has inverted the bands.", "With spin–orbit coupling a gap in r²SCAN+rVV10 is usually too narrow, unless the bands are inverted, so it needn't be nearer the real one than the gap without.", "r²SCAN+rVV10 can choose the wrong magnetic order, or give one to a crystal that really has none."], "caution": "Some of these results are doubtful; see the notes after them.", "values": {"electron_mass_mₑ": 0.7, "electron_masses_by_direction_mₑ": {"at 3° from [110]": 0.29, "at 18° from the normal to the ab plane": 1.3, "at 23° from [1−11]": 26}, "electron_mass_within_layers_mₑ": 0.56, "electron_density_of_states_mass_mₑ": 1.9, "effective_density_of_conduction_states_at_300_K_per_cm3": 6.3e+19, "distance_to_the_next_conduction_band_of_its_spin_eV": 0.18, "hole_mass_mₑ": 5.1, "hole_masses_by_direction_mₑ": {"at 22° from [110]": 3.0, "at 15° from [1−1−1]": 6.7, "at 19° from [101]": 9.8}, "hole_mass_within_layers_mₑ": 4.6, "hole_density_of_states_mass_mₑ": 5.8, "effective_density_of_valence_states_at_300_K_per_cm3": 3.5e+20, "distance_to_the_next_valence_band_of_its_spin_eV": 0.0}, "structure": {"cell": {"a": 5.13, "b": 8.922, "c": 7.27, "alpha": 86.83, "beta": 71.71, "gamma": 76.91}, "sites": [["Au", "1a", 0, 0, 0], ["Pu", "1c", 0, 0.5, 0], ["I", "2i", 0.0165, 0.818, 0.7195], ["I", "2i", 0.3555, 0.5104, 0.2785], ["I", "2i", 0.3113, 0.1707, 0.7581]], "relaxed_in": "r²SCAN+rVV10", "starting_structure": "a calculated one from the Alexandria database"}, "ground_state": {"method": "r²SCAN+rVV10", "program": "dft", "energy_above_hull_meV_per_atom": 35, "magnetic_order": "antiferromagnetic"}, "notes_on_the_results": {"notes": ["Spin–orbit coupling, which is left out, takes much of r²SCAN+rVV10's gap, so the real masses may be far from these, and even several times lighter.", "The gap of these bands, 0.58 eV, is well under HSE06's, 1.13, so a light band's mass is probably too light.", "The magnetic cell is twice as large as the crystal's primitive cell. That folds the bands, so the next band can be the same one, brought from another wavevector.", "The remaining notes are on the crystal's structure and ground state.", "The crystal's relaxation moved far from the starting structure.", "The ground state's moments on plutonium are the spins alone, without the orbital moments that spin–orbit coupling brings. The real moments on plutonium, and their order, may be quite different, or they may vanish."], "on_the_method": {"known_error": "We have no test on magnets or on bands as narrow as its holes', whose masses depend strongly on the functional, and whose real carriers often hop as small polarons."}}, "run_times": {"this_property": ["r²SCAN+rVV10 single point with band energies, with its SCF unconverged, 6 runs (16 atoms, 72 k-points, spin-polarised): from 8.2 min (bands at 290 k-points) to 52 min (bands at 96 k-points) on 16 vCPUs (Intel Xeon), summing to 1.9 h.", "r²SCAN+rVV10 single point with band energies, 6 runs (16 atoms, 72 k-points, spin-polarised): from 9.8 min (bands at 96 k-points) to 20 min (bands at 290 k-points) on 32 vCPUs (Intel Xeon), summing to 87 min.", "BoltzTraP2, band interpolation and Boltzmann transport (16 atoms, 18 bands, 666 irreducible k-points): 39 s on 4 vCPUs (Intel Xeon).", "Together these used 76 vCPU-hours."]}}